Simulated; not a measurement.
{"formula": "CaCu2SiSe4", "space_group": "I-42m", "property": "orbital make-up of the electronic states", "method": {"name": "r²SCAN, with Löwdin's projections of the states", "program": "our DFT code", "known_error": "In our tests on 61 crystals, our DFT code and VASP agreed within 0.05 eV on a centre and 1 point on a share nine times in ten, but another choice of orbitals often changes a share by 10 to 60% of itself, and typically moves a centre by 0.1 eV, or by 0.3 for an early metal's d and 0.7 for a metal's p."}, "notes": ["Our DFT code projects the states on free atoms' orbitals, made orthogonal by Löwdin's method, and our own script averages over energy, so counts and shares are approximate.", "A shell's centre is the mean energy of the middle 80% of its filled states, over all its element's atoms, and its marks are the means around their 10% and 90% points. Its count includes its share of the bonds, so a formally empty shell has one too.", "Energies are from the valence-band top, and states are counted down to −12 eV, or −17 for Si 3p and Se 4p. A shell may have gaps between its marks, so its centre is a mean and needn't be a level. Weight in a distant band can pull a mark far out, and the centre too.", "The shares of the highest filled and the lowest empty state are means over any states that are degenerate with them. Those within 0.3 eV can differ, since a flatter band nearby can outweigh that state.", "The empty d shell of Ca is projected on for the shares, and not for the counts.", "The d shell of Ca is wide enough to take in part of the neighbours' states, so its weight in the filled states can be too high.", "These states are calculated without spin–orbit coupling, which would split Se 4p.", "The remaining notes are on the crystal's structure and ground state.", "r²SCAN puts Cu's and Ag's filled d levels too high, so such a compound's gap is typically 0.6 to 1.1 eV too narrow, and can close."], "caution": "Some of these results are doubtful; see the notes after them.", "structure": {"cell": {"a": 6.155, "c": 9.747}, "sites": [["Ca", "2a", 0, 0, 0], ["Cu", "4d", 0, 0.5, 0.25], ["Si", "2b", 0, 0, 0.5], ["Se", "8i", 0.2103, 0.2103, 0.3605]], "relaxed_in": "r²SCAN", "starting_structure": "a calculated one from the Alexandria database"}, "values": {"filled_shells": {"Cu 3d": {"electrons_per_atom": 9.8, "centre_eV": -1.74, "lower_mark_eV": -3.4, "upper_mark_eV": -0.7}, "Si 3p": {"electrons_per_atom": 2.3, "centre_eV": null, "lower_mark_eV": null, "upper_mark_eV": -2.5}, "Se 4p": {"electrons_per_atom": 4.8, "centre_eV": -3.56, "lower_mark_eV": -6.0, "upper_mark_eV": -0.9}}, "shares_within_0.3_eV_of_the_valence_band_top_percent": {"Cu 3d": 48, "Se 4p": 45, "Ca 3d": 2, "Si 3p": 1, "the rest": 5}, "shares_within_0.3_eV_of_the_conduction_band_bottom_percent": {"Ca 3d": 21, "Se 4p": 19, "Cu 3d": 4, "Si 3p": 2, "the rest": 54}, "shares_of_the_highest_filled_state_percent": {"Se 4p": 49, "Cu 3d": 45, "Si 3p": 1, "the rest": 4}, "shares_of_the_lowest_empty_state_percent": {"Se 4p": 5, "the rest": 94}}, "ground_state": {"method": "r²SCAN", "program": "our DFT code", "energy_above_hull_meV_per_atom": 64, "magnetic_order": "none"}, "notes_on_the_results": {"notes": ["Part of Si 3p lies far down, among the s bands, which pull its lower mark down to −13.7 eV, and can pull its centre too, which comes out at −6.87 eV, so neither is given as a value.", "The rest of the states lies in shells that aren't named, such as most elements' outer s, or in no orbital, as between the atoms. At the conduction-band bottom it is so large that the named shells are a poor description. Most metals' empty p shells aren't projected on, so their neighbours' counts and shares take in part of that weight."]}, "run_times": {"this_property": ["Our DFT code, r²SCAN single point with density of states, 2 runs (8 atoms, 5×5×5 k-mesh, 12×12×12 k-mesh for the density of states): 20 to 21 s each on 16 vCPUs (AMD EPYC).", "Of these, the runs added for the analysis of the shells (methods run: r²SCAN) used 5.6 vCPU-minutes.", "Of these, the runs added for the analysis of the band edges (methods run: r²SCAN) used 5.3 vCPU-minutes.", "A calculation may also rest on runs that weren't added for it."]}}